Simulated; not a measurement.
{"formula": "YbCmO4", "space_group": "R-3m", "property": "electric field gradients and quadrupole couplings", "method": {"name": "r²SCAN", "program": "dft", "known_error": "In our tests on 74 crystals, none a known magnet or with a U, 83 quadrupole couplings lay typically 10% from the measured ones, but small ones can be far off, and in four salts with nearly degenerate d orbitals Fe's Mössbauer splittings were mostly 1.6 to 3 times too large."}, "notes": ["The gradients are for atoms at rest. Vzz is the tensor's principal value of largest size. A coupling is the size of eQVzz/h, for the isotope's tabulated quadrupole moment Q (Stone, IAEA, INDC(NDS)-0833, 2021). A site's number counts its element's sites in the structure's order.", "Spin–orbit coupling is left out, which can move the gradients at and beside Yb and Cm. In our tests it moved some heavy elements' by next to nothing, and Bi's in Bi₂Se₃ by over half.", "The gradients are those of the magnetic state, whose order, uneven filling of the orbitals or slight distortion can give a site a gradient or an asymmetry that the structure's symmetry forbids. Where it makes a site's atoms differ, the largest is given. An NQR line leaves out the hyperfine field of that order, which would split it.", "The remaining notes are on the crystal's structure and ground state.", "Nearly all the compounds of Cm from which the hull is built are copies of like elements' compounds, so a missing competing phase is likelier than usual.", "r²SCAN binds trivalent Yb too weakly, by about 0.6 eV for each Yb atom beyond its usual error, and divalent YbCl₂ by 0.4, in our tests against measurement. It also puts Yb's filled 4f levels too high, which narrows the gap of a compound of divalent Yb or closes it.", "r²SCAN can give a metal moments that are too large, or that the real one lacks, and can choose the wrong order."], "caution": "The crystal's structure or ground state is in some doubt; see the notes after the results.", "structure": {"cell": {"a": 3.805, "c": 17.958}, "sites": [["Yb", "3a", 0, 0, 0], ["Cm", "3b", 0, 0, 0.5], ["O", "6c", 0, 0, 0.1269], ["O", "6c", 0, 0, 0.3767]], "relaxed_in": "r²SCAN", "starting_structure": "a guess, made by putting other elements into another crystal's structure, with its cell estimated from like compounds, by learned potentials and a fit to DFT's volumes"}, "values": {"sites": {"Yb": {"Vzz_1e21_V_per_m2": null}, "Cm": {"Vzz_1e21_V_per_m2": null}, "O1": {"Vzz_1e21_V_per_m2": -1.9, "asymmetry": 0.0, "Vzz_axis": "along c (towards a neighbouring Yb)", "isotope": "17O", "quadrupole_coupling_size_MHz": 1.18, "highest_NQR_line_MHz": 0.353}, "O2": {"Vzz_1e21_V_per_m2": 4.27, "asymmetry": 0.0, "Vzz_axis": "along c (towards a neighbouring Cm)", "isotope": "17O", "quadrupole_coupling_size_MHz": 2.64, "highest_NQR_line_MHz": 0.793}}}, "ground_state": {"method": "r²SCAN", "program": "dft", "energy_above_hull_meV_per_atom": 64, "magnetic_order": "ferrimagnetic"}, "notes_on_the_results": {"notes": ["In 10²¹ V/m², Vzz comes out as −2.22 (asymmetry 0.00) at Yb and −0.28 (asymmetry 0.00) at Cm. That isn't given as a value, since the f shell may be partly filled, and this calculation can't be relied on for which of its orbitals are filled.", "By Löwdin's projections, O1's p orbital along the axis of Vzz holds 1.65 electrons, and the two across it 1.57 each on average; O2's p orbital along the axis of Vzz holds 1.50 electrons, and the two across it 1.66 each on average. These counts move charge from anions to cations, so they compare only between sites with like neighbours, and to about 0.03 electron. In our tests an imbalance of under 0.2 electron followed the gradient poorly.", "The remaining notes are on the crystal's structure and ground state.", "One compound that might be among its lowest competing phases, Yb₆Cm₃O₁₇ (structure by analogy, space group C2, with 26 atoms in its primitive cell), went uncalculated, so the energy above the hull may be too low.", "With an open 4f shell on Yb, the crystal may really have a gap: in our tests r²SCAN left none in NaYbS₂, to which HSE06 gave 2.2 eV."]}, "run_times": {"this_property": ["r²SCAN single point with electric field gradients, 2 runs (6 atoms, spin-polarised): 49 s (2,916 k-points) and 78 s (5,324 k-points) on 16 vCPUs (Intel Xeon).", "r²SCAN single point (6 atoms, 1,323 k-points, spin-polarised): 2.2 min on 4 vCPUs (Intel Xeon).", "Together these used 43 vCPU-minutes."]}}